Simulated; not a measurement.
{"formula": "Li4Sc3NpTe8", "space_group": "R-3m", "property": "electric field gradients and quadrupole couplings", "method": {"name": "r²SCAN+rVV10", "program": "dft", "known_error": "In our tests on 74 crystals, none a known magnet or with a U, 83 quadrupole couplings lay typically 10% from the measured ones, but small ones can be far off, and in four salts with nearly degenerate d orbitals Fe's Mössbauer splittings were mostly 1.6 to 3 times too large."}, "notes": ["The gradients are for atoms at rest. Vzz is the tensor's principal value of largest size. A coupling is the size of eQVzz/h, for the isotope's tabulated quadrupole moment Q (Stone, IAEA, INDC(NDS)-0833, 2021). A site's number counts its element's sites in the structure's order.", "Spin–orbit coupling is left out, which can move the gradients at and beside Np and Te. In our tests it moved some heavy elements' by next to nothing, and Bi's in Bi₂Se₃ by over half.", "The gradients are those of the magnetic state, whose order, uneven filling of the orbitals or slight distortion can give a site a gradient or an asymmetry that the structure's symmetry forbids. Where it makes a site's atoms differ, the largest is given. An NQR line leaves out the hyperfine field of that order, which would split it.", "The remaining notes are on the crystal's structure and ground state.", "A partly filled 5f shell has several states in r²SCAN, and a calculation can end in one that is up to 0.1 eV per atom above the lowest, with another gap and another ranking of the magnetic orders.", "The ground state's moments on neptunium are the spins alone, without the orbital moments that spin–orbit coupling brings. The real moments on neptunium, and their order, may be quite different, or they may vanish.", "The ground state's two gaps alone don't show whether spin–orbit coupling has inverted the bands.", "With spin–orbit coupling a gap in r²SCAN+rVV10 is usually too narrow, unless the bands are inverted, so it needn't be nearer the real one than the gap without.", "r²SCAN+rVV10 can choose the wrong magnetic order, or give one to a crystal that really has none."], "caution": "Some of these results are doubtful; see the notes after them.", "structure": {"cell": {"a": 8.451, "c": 20.804}, "sites": [["Li", "3a", 0, 0, 0], ["Li", "9e", 0.5, 0, 0], ["Sc", "9d", 0.5, 0, 0.5], ["Np", "3b", 0, 0, 0.5], ["Te", "6c", 0, 0, 0.247], ["Te", "18h", 0.1588, 0.8412, 0.0834]], "relaxed_in": "r²SCAN+rVV10", "starting_structure": "a calculated one from the Alexandria database"}, "values": {"sites": {"Li1": {"Vzz_1e21_V_per_m2": 0.008, "asymmetry": 0.0, "isotope": "7Li", "quadrupole_coupling_size_MHz": 0.0073, "highest_NQR_line_MHz": 0.0037}, "Li2": {"Vzz_1e21_V_per_m2": -0.007, "asymmetry": 0.99, "isotope": "7Li", "quadrupole_coupling_size_MHz": 0.0063, "highest_NQR_line_MHz": 0.0036}, "Sc": {"Vzz_1e21_V_per_m2": -0.43, "asymmetry": 0.31, "Vzz_axis": "at 44° to its shortest bond (to Te)", "isotope": "45Sc", "quadrupole_coupling_size_MHz": 2.29, "highest_NQR_line_MHz": 0.485}, "Np": {"Vzz_1e21_V_per_m2": null}, "Te1": {"Vzz_1e21_V_per_m2": -2.09, "asymmetry": 0.0}, "Te2": {"Vzz_1e21_V_per_m2": -8.4, "asymmetry": 0.2}}}, "ground_state": {"method": "r²SCAN+rVV10", "program": "dft", "energy_above_hull_meV_per_atom": 26, "magnetic_order": "ferromagnetic", "kind_of_order_is_decided_in_this_method": false}, "notes_on_the_results": {"notes": ["In 10²¹ V/m², Vzz comes out as +3.47 (asymmetry 0.00) at Np. That isn't given as a value, since the f shell may be partly filled, and this calculation can't be relied on for which of its orbitals are filled.", "Where the asymmetry is near 1, Vzz's sign and axis say little.", "The remaining notes are on the crystal's structure and ground state.", "The magnetic order is undecided, since the states that were compared may fill their orbitals differently.", "In r²SCAN+rVV10, a gap as narrow as this crystal's is often half the real one, or less."]}, "run_times": {"this_property": ["r²SCAN+rVV10 single point with electric field gradients (16 atoms, 8×8×8 k-mesh, spin-polarised): 2.5 min on 16 vCPUs (Intel Xeon)."]}}